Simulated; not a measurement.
{"step": "MoH2* + H* → MoH* + H2*", "face": "tetragonal MoSi₂(110)", "about": "Part of a network of reactions for the thermal atomic layer deposition of MoSi2 on itself. The slab was cut from the crystal at rev-vdW-DF2's lattice (a = 3.215, c = 7.867 Å), and is 6.8 Å thick, with its lowest 50% of atoms held and Mo and Si outermost. In rev-vdW-DF2 its surface energy is 8% above that of the lowest face that was tried, (112), at chemical potentials midway between those of the film's equilibria with its two neighbouring solids. In rev-vdW-DF2's tests of this slab with Cl, CO and an adatom, a finer k-mesh than the energies' moved an energy of adsorption by up to 0.005 eV (0.2%), a wider cell (where the site was the same) by 0.007 eV (0.3%), and more held layers by 0.04 eV (2.1%), where the percentages are of those energies' mean size. The film is taken to be this form of the crystal, though it may grow in another, or be amorphous.", "method": "Plane-wave PAW DFT in our DFT code. rev-vdW-DF2 made the structures and vibrations, from starts that learned potentials proposed, and r²SCAN+rVV10, optB88-vdW and RPBE are single points on those structures. optB88-vdW is close kin to rev-vdW-DF2, so their agreement shows little, and RPBE has no dispersion, so it binds large fragments too weakly. A star marks what is adsorbed. Each fragment is alone in its cell on a clean face, where a film that grows is crowded and rough. Energies are electronic, with no zero-point energy unless they say so. The slab is Mo28Si56, with its lowest 42 atoms held, in a cell of 1.25 nm² by 22.5 Å, with a dipole correction. Its k-mesh is 2×2 shifted for structures and 3×3 for energies, which are extrapolated from a Gaussian smearing of 0.2 eV. Each energy had a search for lower electronic states. rev-vdW-DF2's also tested for a magnet, and the other methods have spin only where it found one. Wavenumbers are with the slab held still, so by the reduced mass the stretch of a bond to one of its atoms is too low, by up to about half where that atom is much the lighter. Reactants and products are each at their lowest found, and apart, from runs that aren't among those timed here. For a metal complex that any cycle doses, a whole silane, H2, O2, O3 and N2O, that is only among the forms in which it lands from the gas. Atoms count as bonded within 1.22 times the sum of their covalent radii plus 0.1 Å, and hollows of different stacking aren't told apart.", "search": "The learned potential PET-MAD began 18 scans and 40 guesses with the bonds half made, and refined the lowest, which it also tried at 24 other places. Another learned potential climbed from 32 copies of the lowest tops. DFT tried 2 of the lowest paths, and a lower one may exist. Moves between sites and conformers are taken to be faster than the step. One calculator jumped between all these structures, which is the likely cause of any warning on its trajectory's energy.", "known_errors": ["Against 15 barriers of small molecules on Ru, Rh, Ir and NiAl, derived from measurements (three are those of functionals that match molecular beams, one of them RPBE), the mean absolute error was 0.41 eV (46% of the mean size) in rev-vdW-DF2, 0.50 (55%) in r²SCAN+rVV10, 0.35 (39%) in optB88-vdW and 0.16 (18%) in RPBE. On average rev-vdW-DF2 put the 7 from the gas 0.56 eV (77%) too low, the 5 splittings on the surface 0.29 eV (31%) too low and the 3 recombinations 0.28 eV (22%) too high. In rev-vdW-DF2, 29 differences between them of over 0.2 eV (0.87 on average) were 58% off, and 86% had the right sign. So rev-vdW-DF2 missed our pass mark (0.2 eV and 25%, with differences under 50% off and 85% right in sign). RPBE met it. Trends between faces are barely tested. No measured case had a halogen, a precursor or a large ligand, or was on Mo or a silicide.", "In all 26 whole reactions that were checked against tabulated enthalpies (of metal halides, carbonyls and RuO₄), all four methods put the way from the gaseous precursor to the film too far uphill, by a mean 1.6 to 1.9 eV a molecule (47% to 57% of the mean size). Their spread doesn't show this error, and how it's shared among the steps is unknown.", "A random 162 steps were searched again on PET-MAD alone, about three times as hard and from another seed. In rev-vdW-DF2 its top was over 0.1 eV lower (about 14% of a typical barrier) in 24, and that much higher in 11. Only 10 of the lower ones were converged saddles that lead to the products, and those were at most 0.5 eV lower.", "As a test of the program alone, VASP made r²SCAN+rVV10 single points on the same structures for 1099 steps of smaller fragments without spin. Its barriers differed from our DFT code's by a mean 0.004 eV (0.6% of their mean size), and by at most 0.03."], "outcome": "The top is a saddle that was converged on DFT's forces, with a negative curvature along its mode. DFT relaxations from its two sides gave the structures before and after it. Those could stop at 0.05 eV/Å, so either may be a shelf and no true minimum.", "top_above_the_reactants_eV": {"rev-vdW-DF2": 0.63, "r²SCAN+rVV10": 0.7, "optB88-vdW": 0.69, "RPBE": 0.61, "range": "0.09 eV, 14% of their mean size (0.07 eV without RPBE)"}, "reaction_energy_eV": {"rev-vdW-DF2": 0.62, "r²SCAN+rVV10": 0.68, "optB88-vdW": 0.66, "RPBE": 0.6, "range": "0.08 eV, 13% of their mean size (0.06 eV without RPBE)", "signs": "agree"}, "rates": {"about": "By transition-state theory, at kT/h over the highest in free energy of the top and the two sides, with no tunnelling, diffusion or count of equivalent paths. Where two fragments meet, a constant is per site, and is to be multiplied by both coverages. The adsorbate's atoms vibrate harmonically on a rigid slab, with imaginary modes and those under 50 cm⁻¹ raised to that, which understates the entropy of what is loosely bound.", "°C": [200, 300, 400], "forward": {"rev-vdW-DF2_zero_point_change_to_the_top_eV": -0.02, "rev-vdW-DF2_prefactor_over_the_top_at_300_°C_per_s": "1.7e+12", "log10_rate_constant_per_s": {"rev-vdW-DF2": [5.7, 6.8, 7.7], "r²SCAN+rVV10": [5.0, 6.2, 7.1], "optB88-vdW": [5.1, 6.3, 7.2], "RPBE": [5.9, 7.0, 7.8], "range": [0.9, 0.8, 0.7], "range_without_RPBE": [0.7, 0.6, 0.6]}}, "backward": {"rev-vdW-DF2_zero_point_change_to_the_top_eV": -0.06, "rev-vdW-DF2_prefactor_over_the_top_at_300_°C_per_s": "1.6e+12", "log10_rate_constant_per_s": {"rev-vdW-DF2": [12.7, 12.6, 12.6], "r²SCAN+rVV10": [12.6, 12.5, 12.5], "optB88-vdW": [12.5, 12.5, 12.4], "RPBE": [12.7, 12.6, 12.5], "range": [0.2, 0.1, 0.2], "range_without_RPBE": [0.2, 0.1, 0.2]}}}, "in_rev-vdW-DF2": {"apart": {"MoH2*": "Mo to 2 Mo and 2 Si; H to 1 Mo (×2)", "H*": "H to 1 Mo", "MoH*": "Mo to 2 Mo and 2 Si; H to 1 Mo", "H2*": "H to 1 Mo (×2)"}, "along_the_path": {"before": {"eV_against_the_top_on_the_structures_mesh": -0.21, "parting_Mo1–H2_Å": 1.93, "forming_H2–H4_Å": 2.0, "bonded": "Mo to 2 Mo and 2 Si; H to 1 Mo (×3)"}, "top": {"eV_against_the_top_on_the_structures_mesh": 0.0, "parting_Mo1–H2_Å": 2.3, "forming_H2–H4_Å": 1.02, "bonded": "Mo to 2 Mo and 2 Si; H to 1 Mo (×3)"}, "after": {"eV_against_the_top_on_the_structures_mesh": 0.0, "parting_Mo1–H2_Å": 2.35, "forming_H2–H4_Å": 0.97, "bonded": "Mo to 2 Mo and 2 Si; H to 1 Mo (×3)"}}, "at_the_top": {"bonds_to_the_slab_Å": {"Mo1–Si(s)": [2.32, 2.35], "Mo1–Mo(s)": [2.48, 3.17], "H2–Mo(s)": [1.85], "H3–Mo(s)": [1.88], "H4–Mo(s)": [1.8]}, "own_bonds_Å": {"Mo1–H3": 1.9}, "bader_charge_e": -0.58, "bader_charges_e": {"Mo1": 0.11, "H2": -0.17, "H3": -0.4, "H4": -0.11}, "work_function_eV": {"clean": 4.45, "with_it": 4.17}, "d_band_centre_of_the_bonded_atoms_when_clean_eV": -0.11, "largest_move_of_a_slab_atom_Å": 0.28, "wavenumbers_cm-1": "80 164 230 245 362 439 543 613 1082 1350 1553 1735", "structure_Å": "Mo1 0.00 0.00 1.70; H2 2.20 0.65 1.82; H3 -1.71 -0.81 1.88; H4 3.21 0.68 1.70; Si(s) 0.06 1.52 -0.05; Si(s) 0.99 -1.44 0.14; Mo(s) 2.58 0.76 0.01; Mo(s) -1.65 -0.73 0.00"}}, "doubts": ["Some of these results are doubtful; see the notes after them."], "notes_on_the_results": {"doubts": ["On a rigid slab the saddle has no imaginary mode, so its lowest one is left out of the rates."]}, "run_times": ["a search for a fragment's poses with the learned potential PET-MAD (87 atoms): 149 s on 16 vCPUs (AMD EPYC).", "a search for a step's saddles with the learned potential PET-MAD (88 atoms): 2,588 s on 16 vCPUs (Intel Xeon).", "rev-vdW-DF2 search for a saddle and its ends in our DFT code, with the learned potential PET-MAD choosing the steps (88 atoms): 3,735 s on 16 vCPUs (Intel Xeon).", "rev-vdW-DF2 relaxation of a slab in our DFT code (84 atoms): 23 s on 16 vCPUs (AMD EPYC).", "rev-vdW-DF2 single point on a slab in our DFT code, with a search for lower electronic states, 3 runs (84 to 88 atoms): 35 to 982 s each on 16 vCPUs (AMD EPYC, Intel Xeon).", "r²SCAN+rVV10 single point on a slab in our DFT code, with a search for lower electronic states, 2 runs (84 to 88 atoms): 116 to 251 s each on 16 vCPUs (AMD EPYC, Intel Xeon).", "optB88-vdW single point on a slab in our DFT code, with a search for lower electronic states, 2 runs (84 to 88 atoms): 63 to 91 s each on 16 vCPUs (Intel Xeon).", "RPBE single point on a slab in our DFT code, with a search for lower electronic states, 2 runs (84 to 88 atoms): 33 to 101 s each on 16 vCPUs (AMD EPYC, Intel Xeon).", "searches for saddles and their ends with a learned potential, and not DFT (88 atoms): 16 s on one shared H100.", "rev-vdW-DF2 force constants of an adsorbate by finite differences in our DFT code (88 atoms): 369 s on 16 vCPUs (AMD EPYC)."]}